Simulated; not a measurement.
{"formula": "Na2InSnCl5", "space_group": "Cmc2_1", "property": "electric field gradients and quadrupole couplings", "method": {"name": "r²SCAN+rVV10", "program": "dft", "known_error": "In our tests on 74 crystals, 83 quadrupole couplings of various elements lay typically 10% from the measured ones, and within 25% four times in five, though small ones can be far off."}, "notes": ["The gradients are for atoms at rest. Vzz is the tensor's principal value of largest size. A coupling is the size of eQVzz/h, for the isotope's tabulated quadrupole moment Q (Stone, IAEA, INDC(NDS)-0833, 2021). A site's number counts its element's sites in the structure's order.", "Spin–orbit coupling is left out, which can move the gradients at and beside In and Sn. In our tests it moved some heavy elements' by next to nothing, and Bi's in Bi₂Se₃ by over half.", "The remaining notes are on the crystal's structure and ground state.", "The gap of a halide in r²SCAN+rVV10 is typically 25 to 35% too narrow, by our tests."], "caution": "Some of these results are doubtful; see the notes after them.", "structure": {"cell": {"a": 4.016, "b": 19.601, "c": 12.656}, "sites": [["Na", "4a", 0, 0.0254, 0], ["Na", "4a", 0, 0.0975, 0.3126], ["In", "4a", 0, 0.3847, 0.2116], ["Sn", "4a", 0, 0.2907, 0.5556], ["Cl", "4a", 0, 0.119, 0.5384], ["Cl", "4a", 0, 0.1608, 0.9203], ["Cl", "4a", 0, 0.2237, 0.2153], ["Cl", "4a", 0, 0.4151, 0.6272], ["Cl", "4a", 0, 0.4906, 0.8672]], "relaxed_in": "r²SCAN+rVV10", "starting_structure": "a calculated one from the Alexandria database"}, "values": {"sites": {"Na1": {"Vzz_1e21_V_per_m2": 0.55, "asymmetry": 0.42, "isotope": "23Na", "quadrupole_coupling_size_MHz": 1.38, "highest_NQR_line_MHz": 0.708}, "Na2": {"Vzz_1e21_V_per_m2": -0.62, "asymmetry": 0.98, "isotope": "23Na", "quadrupole_coupling_size_MHz": 1.56, "highest_NQR_line_MHz": 0.896}, "In": {"Vzz_1e21_V_per_m2": -4.21, "asymmetry": 0.61, "isotope": "115In", "quadrupole_coupling_size_MHz": 78.5, "highest_NQR_line_MHz": 12.7}, "Sn": {"Vzz_1e21_V_per_m2": -7.54, "asymmetry": 0.21}, "Cl1": {"Vzz_1e21_V_per_m2": 1.92, "asymmetry": 0.79, "Vzz_axis": "at 89° to its shortest bond (to Na)", "isotope": "35Cl", "quadrupole_coupling_size_MHz": 3.79, "highest_NQR_line_MHz": 2.08}, "Cl2": {"Vzz_1e21_V_per_m2": -6.84, "asymmetry": 0.09, "Vzz_axis": "towards a neighbouring Na", "isotope": "35Cl", "quadrupole_coupling_size_MHz": 13.5, "highest_NQR_line_MHz": 6.77}, "Cl3": {"Vzz_1e21_V_per_m2": -3.48, "asymmetry": 0.41, "Vzz_axis": "at 31° to its shortest bond (to Na)", "isotope": "35Cl", "quadrupole_coupling_size_MHz": 6.87, "highest_NQR_line_MHz": 3.53}, "Cl4": {"Vzz_1e21_V_per_m2": 9.18, "asymmetry": 0.19, "Vzz_axis": "towards a neighbouring Sn", "isotope": "35Cl", "quadrupole_coupling_size_MHz": 18.1, "highest_NQR_line_MHz": 9.12}, "Cl5": {"Vzz_1e21_V_per_m2": 1.86, "asymmetry": 0.7, "Vzz_axis": "along a", "isotope": "35Cl", "quadrupole_coupling_size_MHz": 3.68, "highest_NQR_line_MHz": 1.98}}}, "ground_state": {"method": "r²SCAN+rVV10", "program": "dft", "energy_above_hull_meV_per_atom": 104, "magnetic_order": "none"}, "notes_on_the_results": {"notes": ["By Löwdin's projections, Cl2's p orbital along the axis of Vzz holds 1.93 electrons, and the two across it 1.77 each on average; Cl3's p orbital along the axis of Vzz holds 1.87 electrons, and the two across it 1.81 each on average; Cl4's p orbital along the axis of Vzz holds 1.71 electrons, and the two across it 1.93 each on average. These counts move charge from anions to cations, so they compare only between sites with like neighbours, and to about 0.03 electron. In our tests such counts followed large changes of a gradient, but not always those of about 10%.", "Where the asymmetry is near 1, Vzz's sign and axis say little.", "The remaining notes are on the crystal's structure and ground state.", "The crystal's relaxation moved far from the starting structure.", "Started from a learned potential's guess instead, DFT relaxes the crystal into another form, with space group Cmc2_1 and 26.50 Å³ per atom, which is 38 meV per atom lower, and which the energy above the hull doesn't count."]}, "run_times": {"this_property": ["r²SCAN+rVV10 single point with electric field gradients (18 atoms, 80 k-points): 27 s on 16 vCPUs (Intel Xeon).", "r²SCAN+rVV10 single point (18 atoms, 80 k-points): 25 s on 16 vCPUs (Intel Xeon).", "Together these used 14 vCPU-minutes."]}}